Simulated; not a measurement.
{"formula": "LaSc2Al", "space_group": "P4/mmm", "property": "magnetic moments under pressure", "method": {"name": "r²SCAN, from cells of slightly less and more volume with the shape and atoms relaxed, at 0 K", "program": "dft", "known_error": "In our tests of r²SCAN on three strongly magnetic metals, the net moment's fall with pressure was within 12% of the measured one in two of them, but three times too small in YFe₂, and in 29 crystals whose d ln m/d ln V was 1 or more, another meta-GGA found no magnetic order in half, and typically differed by a factor of two in the rest."}, "caution": "Some of these results are doubtful; see the notes after them.", "structure": {"cell": {"a": 3.382, "c": 8.727}, "sites": [["La", "1a", 0, 0, 0], ["Sc", "2h", 0.5, 0.5, 0.3013], ["Al", "1b", 0, 0, 0.5]], "relaxed_in": "r²SCAN", "starting_structure": "a calculated one from the Alexandria database"}, "values": {"log_moment_slope_with_log_volume": 1.93, "hydrostatic_bulk_modulus_GPa": 49.1}, "ground_state": {"method": "r²SCAN", "program": "dft", "energy_above_hull_meV_per_atom": 81, "magnetic_order": "antiferromagnetic"}, "notes_on_the_results": {"notes": ["With 2% less and more volume (steps of 0.02 in ln V), and the shape and atoms relaxed, in the same magnetic order, the pressure changes by +1.01 and −0.95 GPa, which is a bulk modulus of 49.1 GPa. Each 1% of volume changes a by 0.32% and c by 0.35%.", "The integral of the spin density's size, which is 0.18 μB per atom, changes by −3.80% when squeezed and by +3.91% when stretched, so d ln m/d ln V is 1.93.", "Its elastic constants didn't settle whether the structure is mechanically stable, and these results are for it with its symmetry kept.", "The remaining notes are on the crystal's structure and ground state.", "Only some starts reach its moments, and DFT often gives such a metal moments that the real one lacks, so this one's may not be real."]}, "run_times": {"this_property": ["r²SCAN relaxation in a fixed cell, 6 runs (8 atoms, 440 k-points, spin-polarised): from 11 s (1 step) to 77 s (3 steps) on 16 vCPUs, summing to 3.8 min."]}}